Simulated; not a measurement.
{"formula": "Ca5SeS4", "space_group": "C2/m", "property": "point defect", "of": {"defect": "interstitial Se"}, "method": {"name": "HSE06 supercell at one k-point, with the atoms held where r²SCAN left them after a search in PBEsol, and corrected for its size", "program": "VASP 6.6.1, with our DFT code for the band gap and the permittivities, and pydefect 0.10.1 for the correction"}, "notes": ["Charges from +2 to −2 were calculated, in a supercell of 50 atoms whose images lie 10.0 Å apart. There, at one mean-value k-point, away from Γ, VASP relaxed 23 defect structures with PBEsol, and then, with r²SCAN, the best at each charge that the defect held. A relaxation stops, often at its first step in the second functional, once it is predicted to gain under 4 meV more in the first or 8 meV in the second, and that gain is counted. One that runs out of steps may have up to 50 meV left. The size correction (after Kumagai and Oba) uses a static permittivity of 10.9 to 11.0 by axis.", "VASP then ran HSE06 on six of the defect's structures and on the perfect cell, with the atoms held. Those are the states that were stable in r²SCAN or might become so, and the hybrid hasn't tested any other charge. The valence-band top is the perfect cell's highest level, moved by r²SCAN's step from its k-point to the true top, and the gap of 3.2 eV is HSE06's by our DFT code.", "Each charge's spin was chosen at a k-point that splits degenerate levels, and in PBEsol unless another came close there, so a higher one may be the true one. Only its likeliest places were calculated, so a lower one may have been missed. Only the nearest neighbours are listed, so longer bonds may be left out.", "The remaining notes are on the crystal's structure and ground state.", "The gap in r²SCAN is typically 20 to 30% too narrow, by our tests."], "caution": "Some of these results are doubtful; see the notes after them.", "structure": {"cell": {"a": 13.471, "b": 4.06, "c": 9.952, "beta": 119.5}, "sites": [["Ca", "2a", 0, 0, 0], ["Ca", "4i", 0.2022, 0, 0.805], ["Ca", "4i", 0.3968, 0, 0.6038], ["Se", "2c", 0, 0, 0.5], ["S", "4i", 0.2004, 0, 0.298], ["S", "4i", 0.4006, 0, 0.0993]], "relaxed_in": "r²SCAN", "starting_structure": "a calculated one from the Alexandria database"}, "values": {"host_band_gap_eV": 3.23, "stable_charges": [2, 1, 0], "transition_levels": [{"charges": "+2/+1", "above_valence_band_eV": 0.38, "below_conduction_band_eV": 2.85}, {"charges": "+1/0", "above_valence_band_eV": 0.39, "below_conduction_band_eV": 2.85}]}, "ground_state": {"method": "r²SCAN", "program": "our DFT code", "energy_above_hull_meV_per_atom": 6, "magnetic_order": "none"}, "notes_on_the_results": {"notes": ["As the Fermi level rises through the gap, the defect's charge goes from +2 to +1, then 0. (+2/+1) lies 0.38 eV above the valence-band top and 2.85 eV below the conduction-band bottom. (+1/0) lies 0.39 eV above the valence-band top and 2.85 eV below the conduction-band bottom. No negative state was found to be stable in the gap (though the crossing (0/−2) lies only 0.12 eV inside the conduction band).", "Counting from the valence-band top, the study from r²SCAN's energies, in the same gap, has (+2/+1) at 0.38 eV; (+1/0) at 0.46 eV.", "At a charge of 0, it has 1 S at 2.20 Å and 2 Ca at 2.66 Å, and one S atom has moved 1.1 Å away from it. At a charge of +1, with one unpaired electron and 74% of the atoms' spin on two Se and one S, it has 1 S at 2.17 Å, and one S atom has moved 0.8 Å away from it. At a charge of +2, it has 1 S at 2.45 Å, 2 Se at 2.49 Å and 1 Ca at 2.65 Å, and one Ca atom has moved 0.9 Å away from it.", "The charge +1 is stable by only 0.01 eV, which is within this method's error, so it may not be stable at all. HSE06 often makes so wide a gap too narrow, by a few tenths of an eV or, in the widest, by over 2 eV, so levels may lie further from one edge or both than is given, and one just inside the true gap may be missed."], "on_the_method": {"known_error": "This sort of defect wasn't checked systematically, but donors' levels deeper than 0.1 eV were 0.3 eV from measured ones on average, and anion vacancies' 0.5 eV."}}, "run_times": {"this_property": ["Our DFT code, r²SCAN single point (10 atoms, 48 k-points): 5 s on 4 vCPUs (AMD EPYC).", "Our DFT code, HSE06 single point with band energies (10 atoms, 54 k-points, bands at 2 k-points): 95 s on 16 vCPUs (AMD EPYC).", "Our DFT code, r²SCAN single point with band energies (10 atoms, 108 k-points, bands at 4 k-points): 15 s on 4 vCPUs (AMD EPYC).", "Our DFT code, r²SCAN DFPT Γ-point phonons, permittivity and Born charges with their ground state (10 atoms, 48 k-points, further k-points of its own for the field's response): 38 s on 16 vCPUs (AMD EPYC).", "pydefect, finite-size charge corrections, 33 runs: 2 to 4 s each on 4 vCPUs, summing to 77 s.", "Its runs, timed or not, include those on the perfect crystal, and the semilocal search for the defect's structures."]}}